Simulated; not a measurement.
{"formula": "Cd2(OH)3Cl", "space_group": "Pnma", "property": "infrared spectrum", "method": {"name": "r²SCAN, from the harmonic vibrations at Γ and the Born charges", "program": "dft", "known_error": "In our tests of r²SCAN on 200 measured infrared and Raman lines of 41 crystals, half of the frequencies were within 1.6% and nine in ten within 7%, soft ones worst, but no intensity was compared with a measurement."}, "notes": ["By symmetry, the optical modes are 14Ag + 10B1g + 14B2g + 10B3g, seen in Raman spectra alone; 16B1u + 12B2u + 16B3u, seen in infrared spectra alone; and 13Au, seen in neither.", "Only a few kinds of bond are examined in naming a mode's motion, so it may also stretch others.", "The lines are at their harmonic, transverse frequencies. Stability away from Γ wasn't calculated. Intensities are areas, averaged over directions and for a mole of the formula as it's written. A relative one has the largest as 100, and is null where symmetry forbids the line. Brackets give the direction of the field that is absorbed. Only the main shares of the kinetic energy are given.", "Harmonic stretches of bonds to H lie several per cent above the real ones.", "The remaining notes are on the crystal's structure and ground state.", "The gap in r²SCAN is typically 20 to 30% too narrow, by our tests."], "caution": "Some of these results are doubtful; see the notes after them.", "values": {"infrared_active_lines": 44, "strongest_line_cm-1": 3738, "its_intensity_km_per_mol": 483, "total_intensity_km_per_mol": 3051, "highest_polar_longitudinal_frequency_cm-1": 3765, "lines": [{"frequency_cm-1": 36, "symmetry": "Au", "relative_intensity": null, "raman_active": false, "kinetic_energy": "Cd 91%"}, {"frequency_cm-1": 38, "symmetry": "Au", "relative_intensity": null, "raman_active": false, "kinetic_energy": "Cd 86%"}, {"frequency_cm-1": 39, "symmetry": "Ag", "relative_intensity": null, "raman_active": true, "kinetic_energy": "Cd 82%"}, {"frequency_cm-1": 41, "symmetry": "B3u (∥ a)", "relative_intensity": 0, "raman_active": false, "kinetic_energy": "Cd 90%"}, {"frequency_cm-1": 41, "symmetry": "B2u (∥ b)", "relative_intensity": 0, "raman_active": false, "kinetic_energy": "Cd 91%"}, {"frequency_cm-1": 59, "symmetry": "B2u (∥ b)", "relative_intensity": 1, "raman_active": false, "kinetic_energy": "Cd 94%"}, {"frequency_cm-1": 60, "symmetry": "B1u (∥ c)", "relative_intensity": 0, "raman_active": false, "kinetic_energy": "Cd 74%, Cl 17%"}, {"frequency_cm-1": 72, "symmetry": "B1g", "relative_intensity": null, "raman_active": true, "kinetic_energy": "Cd 81%, O 17%"}, {"frequency_cm-1": 74, "symmetry": "B3g", "relative_intensity": null, "raman_active": true, "kinetic_energy": "Cd 86%"}, {"frequency_cm-1": 76, "symmetry": "B3u (∥ a)", "relative_intensity": 0, "raman_active": false, "kinetic_energy": "Cd 81%, O 17%"}, {"frequency_cm-1": 80, "symmetry": "Au", "relative_intensity": null, "raman_active": false, "kinetic_energy": "Cd 86%"}, {"frequency_cm-1": 83, "symmetry": "B1u (∥ c)", "relative_intensity": 0, "raman_active": false, "kinetic_energy": "Cd 92%"}, {"frequency_cm-1": 86, "symmetry": "B2g", "relative_intensity": null, "raman_active": true, "kinetic_energy": "Cd 81%"}, {"frequency_cm-1": 97, "symmetry": "Ag", "relative_intensity": null, "raman_active": true, "kinetic_energy": "Cd 82%"}, {"frequency_cm-1": 107, "symmetry": "B3u (∥ a)", "relative_intensity": 0, "raman_active": false, "kinetic_energy": "Cd 82%"}, {"frequency_cm-1": 110, "symmetry": "Au", "relative_intensity": null, "raman_active": false, "kinetic_energy": "Cd 64%, Cl 25%"}, {"frequency_cm-1": 110, "symmetry": "B2u (∥ b)", "relative_intensity": 9, "raman_active": false, "kinetic_energy": "Cl 45%, Cd 42%"}, {"frequency_cm-1": 111, "symmetry": "B3g", "relative_intensity": null, "raman_active": true, "kinetic_energy": "Cl 93%"}, {"frequency_cm-1": 114, "symmetry": "B2g", "relative_intensity": null, "raman_active": true, "kinetic_energy": "Cl 93%"}, {"frequency_cm-1": 116, "symmetry": "Ag", "relative_intensity": null, "raman_active": true, "kinetic_energy": "Cl 92%"}, {"frequency_cm-1": 116, "symmetry": "B1u (∥ c)", "relative_intensity": 0, "raman_active": false, "kinetic_energy": "Cd 81%"}, {"frequency_cm-1": 116, "symmetry": "B1g", "relative_intensity": null, "raman_active": true, "kinetic_energy": "Cl 97%"}, {"frequency_cm-1": 122, "symmetry": "B3u (∥ a)", "relative_intensity": 14, "raman_active": false, "kinetic_energy": "Cl 78%, Cd 19%"}, {"frequency_cm-1": 124, "symmetry": "Au", "relative_intensity": null, "raman_active": false, "kinetic_energy": "Cl 62%, Cd 34%"}, {"frequency_cm-1": 124, "symmetry": "B1u (∥ c)", "relative_intensity": 3, "raman_active": false, "kinetic_energy": "Cl 76%, Cd 21%"}, {"frequency_cm-1": 128, "symmetry": "B2u (∥ b)", "relative_intensity": 4, "raman_active": false, "kinetic_energy": "Cd 51%, Cl 40%"}, {"frequency_cm-1": 146, "symmetry": "B3u (∥ a)", "relative_intensity": 0, "raman_active": false, "kinetic_energy": "Cd 73%, Cl 17%"}, {"frequency_cm-1": 149, "symmetry": "Ag", "relative_intensity": null, "raman_active": true, "kinetic_energy": "Cl 90%"}, {"frequency_cm-1": 152, "symmetry": "B1u (∥ c)", "relative_intensity": 13, "raman_active": false, "kinetic_energy": "Cl 83%"}, {"frequency_cm-1": 154, "symmetry": "B2g", "relative_intensity": null, "raman_active": true, "kinetic_energy": "Cl 71%, Cd 24%"}, {"frequency_cm-1": 160, "symmetry": "B2g", "relative_intensity": null, "raman_active": true, "kinetic_energy": "Cd 69%, Cl 18%"}, {"frequency_cm-1": 179, "symmetry": "B3u (∥ a)", "relative_intensity": 4, "raman_active": false, "kinetic_energy": "Cl 72%, Cd 24%"}, {"frequency_cm-1": 198, "symmetry": "B1u (∥ c)", "relative_intensity": 0, "raman_active": false, "kinetic_energy": "Cd 92%"}, {"frequency_cm-1": 221, "symmetry": "B1g", "relative_intensity": null, "raman_active": true, "kinetic_energy": "O 93%", "motion": "shifts OH groups"}, {"frequency_cm-1": 221, "symmetry": "B3g", "relative_intensity": null, "raman_active": true, "kinetic_energy": "O 89%", "motion": "shifts OH groups"}, {"frequency_cm-1": 223, "symmetry": "B2u (∥ b)", "relative_intensity": 2, "raman_active": false, "kinetic_energy": "O 89%", "motion": "shifts OH groups"}, {"frequency_cm-1": 241, "symmetry": "Ag", "relative_intensity": null, "raman_active": true, "kinetic_energy": "O 92%", "motion": "shifts OH groups"}, {"frequency_cm-1": 252, "symmetry": "B1g", "relative_intensity": null, "raman_active": true, "kinetic_energy": "O 88%", "motion": "shifts OH groups"}, {"frequency_cm-1": 259, "symmetry": "B2g", "relative_intensity": null, "raman_active": true, "kinetic_energy": "O 86%", "motion": "shifts OH groups"}, {"frequency_cm-1": 268, "symmetry": "B1u (∥ c)", "relative_intensity": 29, "raman_active": false, "kinetic_energy": "O 83%", "motion": "shifts OH groups"}, {"frequency_cm-1": 270, "symmetry": "Au", "relative_intensity": null, "raman_active": false, "kinetic_energy": "O 91%", "motion": "shifts OH groups"}, {"frequency_cm-1": 276, "symmetry": "Ag", "relative_intensity": null, "raman_active": true, "kinetic_energy": "O 88%", "motion": "shifts OH groups"}, {"frequency_cm-1": 284, "symmetry": "B3g", "relative_intensity": null, "raman_active": true, "kinetic_energy": "O 93%", "motion": "shifts OH groups"}, {"frequency_cm-1": 287, "symmetry": "B3u (∥ a)", "relative_intensity": 4, "raman_active": false, "kinetic_energy": "O 84%", "motion": "shifts OH groups"}, {"frequency_cm-1": 293, "symmetry": "B2g", "relative_intensity": null, "raman_active": true, "kinetic_energy": "O 84%", "motion": "shifts OH groups"}, {"frequency_cm-1": 306, "symmetry": "Ag", "relative_intensity": null, "raman_active": true, "kinetic_energy": "O 78%, Cd 17%", "motion": "shifts OH groups"}, {"frequency_cm-1": 308, "symmetry": "B3u (∥ a)", "relative_intensity": 37, "raman_active": false, "kinetic_energy": "O 79%, Cd 17%", "motion": "shifts OH groups"}, {"frequency_cm-1": 314, "symmetry": "Au", "relative_intensity": null, "raman_active": false, "kinetic_energy": "O 80%", "motion": "shifts OH groups"}, {"frequency_cm-1": 324, "symmetry": "B3u (∥ a)", "relative_intensity": 14, "raman_active": false, "kinetic_energy": "O 76%, Cd 18%", "motion": "shifts OH groups"}, {"frequency_cm-1": 326, "symmetry": "B3g", "relative_intensity": null, "raman_active": true, "kinetic_energy": "O 84%", "motion": "shifts OH groups"}, {"frequency_cm-1": 326, "symmetry": "B2u (∥ b)", "relative_intensity": 35, "raman_active": false, "kinetic_energy": "O 77%, Cd 16%", "motion": "shifts OH groups"}, {"frequency_cm-1": 333, "symmetry": "B1u (∥ c)", "relative_intensity": 14, "raman_active": false, "kinetic_energy": "O 77%, Cd 16%", "motion": "shifts OH groups"}, {"frequency_cm-1": 333, "symmetry": "Au", "relative_intensity": null, "raman_active": false, "kinetic_energy": "O 79%", "motion": "shifts OH groups"}, {"frequency_cm-1": 333, "symmetry": "B1g", "relative_intensity": null, "raman_active": true, "kinetic_energy": "O 78%, Cd 16%", "motion": "shifts OH groups"}, {"frequency_cm-1": 344, "symmetry": "B2u (∥ b)", "relative_intensity": 8, "raman_active": false, "kinetic_energy": "O 76%, Cd 16%", "motion": "shifts OH groups"}, {"frequency_cm-1": 347, "symmetry": "B2g", "relative_intensity": null, "raman_active": true, "kinetic_energy": "O 90%", "motion": "shifts OH groups"}, {"frequency_cm-1": 350, "symmetry": "B1u (∥ c)", "relative_intensity": 11, "raman_active": false, "kinetic_energy": "O 79%", "motion": "shifts OH groups"}, {"frequency_cm-1": 374, "symmetry": "B2u (∥ b)", "relative_intensity": 12, "raman_active": false, "kinetic_energy": "O 81%", "motion": "shifts OH groups"}, {"frequency_cm-1": 376, "symmetry": "B3u (∥ a)", "relative_intensity": 0, "raman_active": false, "kinetic_energy": "O 89%", "motion": "shifts OH groups"}, {"frequency_cm-1": 378, "symmetry": "Ag", "relative_intensity": null, "raman_active": true, "kinetic_energy": "O 91%", "motion": "shifts OH groups"}, {"frequency_cm-1": 378, "symmetry": "B1u (∥ c)", "relative_intensity": 2, "raman_active": false, "kinetic_energy": "O 85%", "motion": "shifts OH groups"}, {"frequency_cm-1": 382, "symmetry": "B2g", "relative_intensity": null, "raman_active": true, "kinetic_energy": "O 83%", "motion": "shifts OH groups"}, {"frequency_cm-1": 388, "symmetry": "Au", "relative_intensity": null, "raman_active": false, "kinetic_energy": "O 84%", "motion": "shifts OH groups"}, {"frequency_cm-1": 389, "symmetry": "Ag", "relative_intensity": null, "raman_active": true, "kinetic_energy": "O 93%", "motion": "shifts OH groups"}, {"frequency_cm-1": 391, "symmetry": "B2g", "relative_intensity": null, "raman_active": true, "kinetic_energy": "O 93%", "motion": "shifts OH groups"}, {"frequency_cm-1": 391, "symmetry": "B3u (∥ a)", "relative_intensity": 2, "raman_active": false, "kinetic_energy": "O 82%", "motion": "shifts OH groups"}, {"frequency_cm-1": 392, "symmetry": "B1g", "relative_intensity": null, "raman_active": true, "kinetic_energy": "O 91%", "motion": "shifts OH groups"}, {"frequency_cm-1": 393, "symmetry": "B1u (∥ c)", "relative_intensity": 2, "raman_active": false, "kinetic_energy": "O 90%", "motion": "shifts OH groups"}, {"frequency_cm-1": 401, "symmetry": "B3g", "relative_intensity": null, "raman_active": true, "kinetic_energy": "O 92%", "motion": "shifts OH groups"}, {"frequency_cm-1": 599, "symmetry": "Ag", "relative_intensity": null, "raman_active": true, "kinetic_energy": "H 94%", "motion": "turns OH groups"}, {"frequency_cm-1": 606, "symmetry": "B1u (∥ c)", "relative_intensity": 27, "raman_active": false, "kinetic_energy": "H 95%", "motion": "turns OH groups"}, {"frequency_cm-1": 607, "symmetry": "B2g", "relative_intensity": null, "raman_active": true, "kinetic_energy": "H 92%", "motion": "turns OH groups"}, {"frequency_cm-1": 623, "symmetry": "B3u (∥ a)", "relative_intensity": 0, "raman_active": false, "kinetic_energy": "H 90%", "motion": "turns OH groups"}, {"frequency_cm-1": 629, "symmetry": "B2u (∥ b)", "relative_intensity": 1, "raman_active": false, "kinetic_energy": "H 93%", "motion": "turns OH groups"}, {"frequency_cm-1": 629, "symmetry": "B1g", "relative_intensity": null, "raman_active": true, "kinetic_energy": "H 92%", "motion": "turns OH groups"}, {"frequency_cm-1": 652, "symmetry": "B3g", "relative_intensity": null, "raman_active": true, "kinetic_energy": "H 89%", "motion": "turns OH groups"}, {"frequency_cm-1": 657, "symmetry": "Ag", "relative_intensity": null, "raman_active": true, "kinetic_energy": "H 96%", "motion": "turns OH groups"}, {"frequency_cm-1": 660, "symmetry": "B3u (∥ a)", "relative_intensity": 44, "raman_active": false, "kinetic_energy": "H 96%", "motion": "turns OH groups"}, {"frequency_cm-1": 666, "symmetry": "Au", "relative_intensity": null, "raman_active": false, "kinetic_energy": "H 91%", "motion": "turns OH groups"}, {"frequency_cm-1": 680, "symmetry": "Au", "relative_intensity": null, "raman_active": false, "kinetic_energy": "H 90%", "motion": "turns OH groups"}, {"frequency_cm-1": 684, "symmetry": "B2u (∥ b)", "relative_intensity": 12, "raman_active": false, "kinetic_energy": "H 92%", "motion": "turns OH groups"}, {"frequency_cm-1": 685, "symmetry": "B1g", "relative_intensity": null, "raman_active": true, "kinetic_energy": "H 91%", "motion": "turns OH groups"}, {"frequency_cm-1": 693, "symmetry": "B3g", "relative_intensity": null, "raman_active": true, "kinetic_energy": "H 91%", "motion": "turns OH groups"}, {"frequency_cm-1": 720, "symmetry": "B1u (∥ c)", "relative_intensity": 2, "raman_active": false, "kinetic_energy": "H 91%", "motion": "turns OH groups"}, {"frequency_cm-1": 727, "symmetry": "B2u (∥ b)", "relative_intensity": 22, "raman_active": false, "kinetic_energy": "H 91%", "motion": "turns OH groups"}, {"frequency_cm-1": 729, "symmetry": "B2g", "relative_intensity": null, "raman_active": true, "kinetic_energy": "H 93%", "motion": "turns OH groups"}, {"frequency_cm-1": 737, "symmetry": "B1g", "relative_intensity": null, "raman_active": true, "kinetic_energy": "H 91%", "motion": "turns OH groups"}, {"frequency_cm-1": 744, "symmetry": "Au", "relative_intensity": null, "raman_active": false, "kinetic_energy": "H 93%", "motion": "turns OH groups"}, {"frequency_cm-1": 748, "symmetry": "B1u (∥ c)", "relative_intensity": 29, "raman_active": false, "kinetic_energy": "H 93%", "motion": "turns OH groups"}, {"frequency_cm-1": 750, "symmetry": "B3u (∥ a)", "relative_intensity": 9, "raman_active": false, "kinetic_energy": "H 94%", "motion": "turns OH groups"}, {"frequency_cm-1": 756, "symmetry": "B3g", "relative_intensity": null, "raman_active": true, "kinetic_energy": "H 93%", "motion": "turns OH groups"}, {"frequency_cm-1": 759, "symmetry": "Ag", "relative_intensity": null, "raman_active": true, "kinetic_energy": "H 94%", "motion": "turns OH groups"}, {"frequency_cm-1": 764, "symmetry": "B2g", "relative_intensity": null, "raman_active": true, "kinetic_energy": "H 92%", "motion": "turns OH groups"}, {"frequency_cm-1": 3731, "symmetry": "B3g", "relative_intensity": null, "raman_active": true, "kinetic_energy": "H 94%", "motion": "stretches O–H"}, {"frequency_cm-1": 3731, "symmetry": "Au", "relative_intensity": null, "raman_active": false, "kinetic_energy": "H 94%", "motion": "stretches O–H"}, {"frequency_cm-1": 3732, "symmetry": "B2u (∥ b)", "relative_intensity": 87, "raman_active": false, "kinetic_energy": "H 94%", "motion": "stretches O–H"}, {"frequency_cm-1": 3733, "symmetry": "B1g", "relative_intensity": null, "raman_active": true, "kinetic_energy": "H 94%", "motion": "stretches O–H"}, {"frequency_cm-1": 3737, "symmetry": "Ag", "relative_intensity": null, "raman_active": true, "kinetic_energy": "H 94%", "motion": "stretches O–H"}, {"frequency_cm-1": 3738, "symmetry": "B1u (∥ c)", "relative_intensity": 100, "raman_active": false, "kinetic_energy": "H 94%", "motion": "stretches O–H"}, {"frequency_cm-1": 3741, "symmetry": "B2g", "relative_intensity": null, "raman_active": true, "kinetic_energy": "H 94%", "motion": "stretches O–H"}, {"frequency_cm-1": 3742, "symmetry": "B3u (∥ a)", "relative_intensity": 3, "raman_active": false, "kinetic_energy": "H 94%", "motion": "stretches O–H"}, {"frequency_cm-1": 3757, "symmetry": "Ag", "relative_intensity": null, "raman_active": true, "kinetic_energy": "H 94%", "motion": "stretches O–H"}, {"frequency_cm-1": 3757, "symmetry": "B2g", "relative_intensity": null, "raman_active": true, "kinetic_energy": "H 94%", "motion": "stretches O–H"}, {"frequency_cm-1": 3758, "symmetry": "B1u (∥ c)", "relative_intensity": 0, "raman_active": false, "kinetic_energy": "H 94%", "motion": "stretches O–H"}, {"frequency_cm-1": 3758, "symmetry": "B3u (∥ a)", "relative_intensity": 75, "raman_active": false, "kinetic_energy": "H 94%", "motion": "stretches O–H"}]}, "structure": {"cell": {"a": 6.806, "b": 7.456, "c": 9.932}, "sites": [["Cd", "4a", 0, 0, 0], ["Cd", "4c", 0.1861, 0.25, 0.2632], ["O", "4c", 0.1803, 0.25, 0.0278], ["O", "8d", 0.061, 0.5526, 0.7812], ["H", "4c", 0.3092, 0.25, 0.9873], ["H", "8d", 0.079, 0.0487, 0.7219], ["Cl", "4c", 0.1908, 0.25, 0.5394]], "relaxed_in": "r²SCAN", "starting_structure": "a calculated one from the Materials Project"}, "ground_state": {"method": "r²SCAN", "program": "dft", "energy_above_hull_meV_per_atom": 0, "magnetic_order": "none"}, "notes_on_the_results": {"notes": ["The second strongest line, at 3732 cm⁻¹, is 87% as strong as the strongest, so a small error could make them change places.", "The Born charges, as means over directions and each element's atoms, are 2.23 for Cd, −1.44 for O, 0.37 for H and −1.26 for Cl. A line's dipole needn't follow from the mean Born charges, since their principal values run from 1.91 to 2.82 for Cd."]}, "run_times": {"this_property": ["r²SCAN DFPT Γ-point phonons, permittivity and Born charges with their ground state (36 atoms, 36 k-points, further k-points of its own for the field's response): 4.2 min on 16 vCPUs (Intel Xeon)."]}}